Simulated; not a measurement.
{"fragment": "HCOOH", "formula": "CH2O2", "covered_by": "(Cp)*, 2 in the cell, or 1.3 a nm²", "abbreviations": {"Cp": "cyclopentadienyl, C5H5"}, "face": "Ru(0001)", "about": "Part of a network of reactions for the thermal atomic layer deposition of Ru on itself. The slab was cut from the crystal at rev-vdW-DF2's lattice (a = 2.711, c = 4.276 Å), and is 6.4 Å thick, with its lowest 50% of atoms held. In rev-vdW-DF2's tests of this slab with Cl, CO and an adatom, a finer k-mesh than the energies' moved an energy of adsorption by up to 0.01 eV (0.5%), a wider cell (where the site was the same) by 0.01 eV (0.6%), and more held layers by 0.07 eV (3.3%), where the percentages are of those energies' mean size.", "method": "Plane-wave PAW DFT in our DFT code. rev-vdW-DF2 made the structures and vibrations, from starts that learned potentials proposed, and r²SCAN+rVV10, optB88-vdW and RPBE are single points on those structures. optB88-vdW is close kin to rev-vdW-DF2, so their agreement shows little. RPBE has no dispersion, so it binds large fragments too weakly, to the slab and to each other. A star marks what is adsorbed. Energies are electronic, with no zero-point energy unless they say so. PET-MAD ran with D3 dispersion. The slab is Ru100, with its lowest 50 atoms held, in a cell of 1.59 nm² by 25 Å, with a dipole correction. Its k-mesh is 2×2 shifted for structures and 3×3 shifted for energies, which are extrapolated from a Gaussian smearing of 0.2 eV. Each energy had a search for lower electronic states. rev-vdW-DF2's also tested for a magnet, and the other methods have spin only where it found one. In a bond or a structure the slab's atoms are marked (s) and the layer's (l), and z is from the slab's highest atom under the layer alone. Atoms count as bonded within 1.22 times the sum of their covalent radii plus 0.1 Å, and hollows of different stacking aren't told apart. Wavenumbers are with the slab held still, so by the reduced mass the stretch of a bond to one of its atoms is too low, by up to about half where that atom is much the lighter. The layer is held still too, so the stretch of a heavy atom's bond to one of its light atoms can be several times too low. The layer's copies are spectators, and whatever the equation names is added to them. Every structure has that same count, which stay whole on the slab but are arranged anew, and its energy is taken against the layer alone, as its own search arranged it, which needn't be the lowest way. What is added can squeeze the spectators into the rest of a small cell, which can cost more than on a wide face at this coverage. Only a metal atom that is added, bare or in a complex, may bond to spectators, and not if one of its ligands is their like. Any other bond to one counts as another species, and so as another step. Whether such a layer would form, or last at a process's temperature, isn't tested here.", "the_layer_alone_in_rev-vdW-DF2": {"copies_by_their_bonds": {"C to 1 Ru (×5)": 2}}, "known_errors": ["Against 9 binding energies of H, O and small molecules on Ru, Rh and Ir, derived from measurements, the mean absolute error was 0.33 eV (29% of the mean size) in rev-vdW-DF2, 0.49 (43%) in r²SCAN+rVV10, 0.33 (29%) in optB88-vdW and 0.29 (25%) in RPBE. In rev-vdW-DF2, all of them were too strong. RPBE's error is mostly that of NH₃ and two alkanes, which it binds too weakly or not at all. In rev-vdW-DF2, 7 differences between them of over 0.2 eV (0.61 on average) were 25% off, and 100% had the right sign. So rev-vdW-DF2 missed our pass mark (0.2 eV and 25%, with differences under 50% off and 85% right in sign). Trends between faces are barely tested. No measured case had a halogen, a precursor or a large ligand, or was on Mo or a compound.", "That check is of clean faces. Among spectators only two values were checked, water's binding among O on Ru and CO's barrier to burning among O on Rh (with 0.44 of a layer, against the measured 0.5), and the mean absolute error was 0.18 eV (20% of the mean size) in rev-vdW-DF2, 0.33 (37%) in r²SCAN+rVV10, 0.18 (21%) in optB88-vdW and 0.27 (30%) in RPBE. These are too few for a pass.", "A lower arrangement may exist. A fragment that is no step's reactant has seldom had such a start.", "Of 161 random states and tops on covered faces, a search twice as long from another seed found one lower by over 0.1 eV for 29 (18%), by 1.12 eV at most, and only a higher one for 25. It found one for 1 of the 2 that had none.", "In 14 random cases with no spin in the narrower cells, VASP's r²SCAN+rVV10 gave the saddles' heights over their two ends within 0.008 eV of this program's on average (1.0% of their mean size), and 0.04 eV at worst."], "search": "The learned potential PET-MAD relaxed 73 starts, and then 32 changes to the lowest. Some were set aside, as it broke up (5 starts). Another learned potential relaxed the lowest again. DFT relaxed 4 of the proposed structures.", "reaction": "HCOOH(g) → HCOOH*", "its_energy_eV": {"covered": {"rev-vdW-DF2": -0.83, "r²SCAN+rVV10": -1.01, "optB88-vdW": -0.87, "RPBE": -0.07, "range": "0.94 eV, 135% of their mean size (0.18 eV without RPBE)", "signs": "agree"}, "clean": {"rev-vdW-DF2": -0.84, "r²SCAN+rVV10": -1.02, "optB88-vdW": -0.86, "RPBE": -0.19}}, "rise_from_the_clean_face_eV": {"rev-vdW-DF2": 0.01, "r²SCAN+rVV10": 0.01, "optB88-vdW": -0.01, "RPBE": 0.11, "range": "0.12 eV, of values near zero (0.02 eV without RPBE)", "signs": "too near zero to tell"}, "in_rev-vdW-DF2": {"bonded": "O to 1 Ru", "bonded_on_the_clean_face": "O to 1 Ru", "bonds_to_the_slab_Å": {"O1–Ru(s)": [2.19]}, "own_bonds_Å": {"O1–C2": 1.24, "C2–H3": 1.1, "C2–O4": 1.31, "O4–H5": 1.04}, "bader_charge_e": -0.11, "bader_charges_e": {"O1": -1.15, "C2": 1.56, "H3": 0.09, "O4": -1.11, "H5": 0.49}, "work_function_eV": {"the_layer_alone": 4.33, "with_it": 4.05}, "wavenumbers_cm-1": "63 90 110 158 245 284 656 735 955 1145 1281 1354 1586 2484 2982", "to_the_nearest_spectators_Å": ["O1–H(l) 2.50", "O4–H(l) 3.04"], "structure_Å": "O1 0.00 0.00 2.17; C2 0.01 -0.85 3.06; H3 0.02 -0.54 4.12; O4 0.02 -2.15 2.92; H5 -0.01 -2.39 1.91; Ru(s) 0.02 -0.16 -0.02; H(l) -0.40 2.46 2.31; H(l) 2.23 -4.21 2.56"}, "notes": ["Some of the clean face's values are from a cell of another width."], "run_times": ["a search for a fragment's layers with the learned potential PET-MAD (180 atoms): 3,117 s on 16 vCPUs (AMD EPYC).", "anneals by molecular dynamics, and relaxations with a learned potential, and not DFT (120 atoms): 111 s on one shared H100.", "relaxations with a learned potential, and not DFT, 2 runs (120 to 125 atoms): 2 s each on one shared H100.", "rev-vdW-DF2 relaxation of a slab in our DFT code, 8 runs (120 to 125 atoms): 376 to 1,329 s each on 16 vCPUs (AMD EPYC, Intel Xeon).", "rev-vdW-DF2 single point on a slab in our DFT code, with a search for lower electronic states, 3 runs (120 to 125 atoms): 58 to 1,550 s each on 16 vCPUs (AMD EPYC, Intel Xeon).", "a search for a fragment's poses with the learned potential PET-MAD (105 atoms): 618 s on 16 vCPUs (AMD EPYC).", "a search for a fragment's poses among spectators with the learned potential PET-MAD (125 atoms): 658 s on 16 vCPUs (Intel Xeon).", "r²SCAN+rVV10 single point on a slab in our DFT code, with a search for lower electronic states, 2 runs (120 to 125 atoms): 296 to 686 s each on 16 vCPUs (AMD EPYC, Intel Xeon).", "optB88-vdW single point on a slab in our DFT code, with a search for lower electronic states, 2 runs (120 to 125 atoms): 95 to 110 s each on 16 vCPUs (AMD EPYC, Intel Xeon).", "RPBE single point on a slab in our DFT code, with a search for lower electronic states, 2 runs (120 to 125 atoms): 100 to 188 s each on 16 vCPUs (AMD EPYC, Intel Xeon).", "rev-vdW-DF2 force constants of an adsorbate by finite differences in our DFT code (125 atoms): 4,748 s on 16 vCPUs (Intel Xeon)."]}